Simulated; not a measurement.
{"formula": "TiPd3", "space_group": "Pm-3m", "property": "surface energy and work function", "of": {"face": "(1 0 0)", "terminations": ["TiPd, with 2 Pd at 1.95 Å beneath it as cut", "2 Pd, with TiPd at 1.95 Å beneath it as cut"]}, "method": {"name": "r²SCAN on a slab", "program": "dft", "known_error": "In our r²SCAN tests, work functions were 0.2 eV too low on average and up to 0.7 (37 faces of 16 crystals), and five elements' mean surface energies within 21% of measurement; compounds' are untested."}, "notes": ["The surface stress is rough: in our test on one face of a metal, it went from 0.8 to 1.9 N/m with the mesh and the thickness.", "The cut breaks 26.4 Pd–Pd (2.75 Å) and 26.4 Ti–Pd (2.75 Å) bonds per nm², for the two new faces together.", "The slab's two sides differ, so its energy and stress are their means, and any pair of numbers is in the order of the terminations.", "The slab is bare and stoichiometric. A learned potential (PET-OMat) chose its cut and starting positions, from which r²SCAN relaxed it, with its middle held. A reconstruction may have been missed, and no other thickness was tried.", "The remaining notes are on the crystal's structure and ground state.", "A real form can lie above another if it is made at high pressure or temperature. DFT can also misrank two forms, as r²SCAN puts rutile above anatase, and hcp Co above bcc."], "caution": "The crystal's structure or ground state is in some doubt; see the notes after the results.", "structure": {"cell": {"a": 3.893}, "sites": [["Ti", "1a", 0, 0, 0], ["Pd", "3c", 0, 0.5, 0.5]], "relaxed_in": "r²SCAN", "starting_structure": "a calculated one from the Materials Project", "slab": {"atoms": 16, "thickness_A": 15.6, "surface_cell": {"a": 3.89, "b": 3.89, "gamma": 90.0}}}, "values": {"mean_surface_energy_J_per_m2": 2.05, "work_function_eV": [4.53, 4.52], "mean_tensile_surface_stress_averaged_over_directions_N_per_m": 2.1, "outer_atoms_move_out_from_slab_middle_A": [{"Ti": -0.04, "Pd": -0.02}, {"Pd": -0.06}]}, "ground_state": {"method": "r²SCAN", "program": "dft", "energy_above_hull_meV_per_atom": 9, "magnetic_order": "none"}, "notes_on_the_results": {"notes": ["Another cut of this face gives 2.09 J/m².", "The remaining notes are on the crystal's structure and ground state.", "The crystal lies 9 meV per atom above another structure of this formula, one from the Materials Project in space group P6_3/mmc."]}, "run_times": {"this_property": ["The learned potential PET-OMat, first guess at the structure, which DFT may not use (4 atoms): 14 s on 4 vCPUs (AMD EPYC).", "The learned potential PET-OMat, screening and relaxations of candidate slabs, 3 runs (at most 112 atoms): from 32 s (1 face) to 1.8 min (8 faces) on 16 vCPUs, summing to 3.0 min.", "r²SCAN relaxation in a fixed cell, 5 runs (cell with vacuum): from 13 s (16 atoms, 100 k-points, 4 steps) to 53 s (48 atoms, 35 k-points, 5 steps) on 16 vCPUs (AMD EPYC), summing to 2.5 min.", "r²SCAN single point, 4 runs (cell with vacuum): from 12 s (28 atoms, 100 k-points) to 3.2 min (48 atoms, 70 k-points) on 16 vCPUs, summing to 4.7 min.", "r²SCAN single point, 6 runs: from 13 s (4 atoms, 3,332 k-points) to 48 s (16 atoms, 196 k-points, cell with vacuum) on 4 vCPUs (AMD EPYC), summing to 2.9 min.", "Together these used 2.9 vCPU-hours.", "These runs were for 5 cuts of its faces together."]}}